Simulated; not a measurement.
{"formula": "Tl2FeVF6", "space_group": "I4/mmm", "property": "magnetic ordering temperature, exchange couplings and magnons", "method": {"name": "r²SCAN+U (U = 2.5 eV on Fe and 1 eV on V) fit to collinear orders' energies, with a classical Monte Carlo", "program": "The DFT code and UppASD 6.0.2", "known_error": "On oxides and fluorides with a U it was mostly too low, and came within a quarter of the measured ordering temperature for 7 of 9 in our first test but only 1 of 11 in a second, where it gave 0.1 to 2 times the measured one, and it was far too high for a ferromagnetic iodide."}, "notes": ["The couplings are from the energies of collinear orders, with the relaxed crystal held. 12 runs were made, in cells of up to 40 atoms. The k-meshes have 27 to 32 points.", "The magnons are from linear spin-wave theory without anisotropy.", "The Curie–Weiss temperature is much rougher than an ordering temperature, and can have the wrong sign where couplings compete.", "A coupling's neighbours are the number of such pairs that an atom of its first site has, on average.", "With a U the couplings and magnons may still be too strong. Classical spins order too low, which can hide that in the temperature.", "The values leave out spin–orbit coupling.", "The remaining notes are on the crystal's structure and ground state.", "In our tests on five chlorides and bromides, the gap in r²SCAN with a U was up to 1.5 eV too narrow. We have tested no fluoride, whose gap may be several eV too narrow.", "With spin–orbit coupling a gap in r²SCAN+U is usually too narrow, so it needn't be nearer the real one than the gap without.", "r²SCAN+U can choose the wrong magnetic order, or give one to a crystal that really has none.", "With a U, an order of the d orbitals can distort a crystal far more than it really does."], "caution": "The crystal's structure or ground state is in some doubt; see the notes after the results.", "values": {"neel_temperature_K": 26, "mean_field_temperature_K": 37, "curie_weiss_temperature_K": 2.9, "model_keeps_the_order": true, "magnon_bandwidth_meV": 8.5, "fastest_magnon_speed_km_per_s": 1.5, "slowest_magnon_speed_km_per_s": 1.2, "mean_spins_with_what_they_induce_μB": {"Fe": 4.0, "V": 3.0}, "chief_couplings": [{"pair": "Fe–V", "distance_Å": 4.11, "neighbours": 2, "spins": "opposed", "J_meV": -2.12}, {"pair": "Fe–V", "distance_Å": 4.23, "neighbours": 4, "spins": "parallel", "J_meV": 1.27}, {"pair": "Fe–V", "distance_Å": 7.26, "neighbours": 8, "spins": "opposed", "J_meV": 0.0}, {"pair": "Fe–Fe", "distance_Å": 5.9, "neighbours": 8, "spins": "opposed", "J_meV": -0.01}, {"pair": "V–V", "distance_Å": 5.9, "neighbours": 8, "spins": "opposed", "J_meV": -0.01}, {"pair": "V–V", "distance_Å": 5.98, "neighbours": 4, "spins": "parallel", "J_meV": 0.02}]}, "structure": {"cell": {"a": 5.978, "c": 8.228}, "sites": [["Tl", "4d", 0, 0.5, 0.25], ["Fe", "2a", 0, 0, 0], ["V", "2b", 0, 0, 0.5], ["F", "4e", 0, 0, 0.2445], ["F", "8h", 0.252, 0.252, 0]], "relaxed_in": "r²SCAN+U (U = 2.5 eV on Fe and 1 eV on V)", "starting_structure": "a calculated one from the Alexandria database"}, "ground_state": {"method": "r²SCAN+U", "program": "dft", "energy_above_hull_meV_per_atom": 11, "magnetic_order": "antiferromagnetic"}, "notes_on_the_results": {"notes": ["They are fitted to E = −Σ J e·e over pairs of unit vectors, so a positive J favours parallel spins. There are 7 couplings, out to 7.3 Å, which take in those of longer bonds. Of the couplings, 1 is too small to tell from none, and taken as none. The fit misses the energies by 0.01 meV per spin, where those energies span 9.4 meV per spin.", "All of one atom's couplings add up to: Fe +9.40, V +9.53 meV. In such a sum each counts as positive where it favours this order. In the model, parallel spins lie 4.3 meV per spin above this order, with the structure held.", "In the model this order is stable against every small turn, so no spiral, canting or other order lies lower.", "With the same couplings, quantum spins that all had one S would have mean-field and Curie–Weiss temperatures (S + 1)/S times as large as these classical ones. But the model's moments differ in size, and if the real spins do too, no such factor holds.", "The remaining notes are on the crystal's structure and ground state.", "The crystal's relaxation began in space group Immm with 10 atoms in the primitive cell, and ended within 0.03 Å of the higher symmetry of space group I4/mmm.", "The lowest calculated mixture of competing phases rests on the fitted energy of Fe, with which that metal's compounds are usually off by 0.1 eV for each of its atoms, and seldom by over 0.3. Alloys and other metal-rich compounds of Fe are left out in r²SCAN+U, and one of them might lower the mixture."]}, "run_times": {"this_property": ["r²SCAN+U single point, 6 runs (20 atoms, 32 k-points, spin-polarised): 11 to 37 s each on 4 vCPUs, summing to 2.1 min.", "r²SCAN+U single point, 6 runs (40 atoms, 3×3×3 k-mesh, spin-polarised): 8 to 27 s each on 16 vCPUs, summing to 2.0 min.", "UppASD, classical Heisenberg Monte Carlo temperature scan with the model's ground state and spin waves (4 spins and 48 couplings per cell, supercells of some thousands of spins): 29 s on 16 vCPUs (AMD EPYC).", "Together these used 48 vCPU-minutes."]}}